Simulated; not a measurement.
{"formula": "Ga2SiS", "space_group": "I-42d", "property": "elastic stiffness", "method": {"name": "r²SCAN, from the stresses under strains of about 1% with the atoms relaxed, at 0 K", "program": "dft", "known_error": "In our tests of r²SCAN on semiconductors and insulators without moments, the bulk modulus was typically 6% from the measured one (167 crystals), and the shear modulus 4%, mostly too high (57)."}, "notes": ["The constants are the independent ones, in Voigt's notation, with x along a and y in the plane of a and b.", "The first three moduli are a polycrystal's, as Hill's means of Reuss's and Voigt's bounds, and they give the sound speeds and the Debye temperature. The hydrostatic bulk modulus is a single crystal's, in the limit of zero pressure. The minimum conductivity is Cahill's estimate of what vibrations alone would carry in the same solid fully disordered, at high temperature, and isn't the crystal's.", "An elastically stable crystal can still have unstable vibrations.", "The remaining notes are on the crystal's structure and ground state.", "The gap in r²SCAN is typically 20 to 30% too narrow, by our tests."], "structure": {"cell": {"a": 5.536, "c": 11.236}, "sites": [["Ga", "8d", 0.2392, 0.25, 0.125], ["Si", "4a", 0, 0, 0], ["S", "4b", 0, 0, 0.5]], "relaxed_in": "r²SCAN", "starting_structure": "a calculated one from the Alexandria database"}, "values": {"bulk_modulus_GPa": 68.8, "shear_modulus_GPa": 40.9, "young_modulus_GPa": 102, "poisson_ratio": 0.25, "elastically_stable": true, "elastic_constants_GPa": {"C11": 104, "C12": 54.4, "C13": 48.1, "C33": 110, "C44": 51.4, "C66": 56.1}, "density_g_per_cm3": 3.85, "hydrostatic_bulk_modulus_GPa": 68.8, "bulk_modulus_bounds_GPa": [68.8, 68.8], "shear_modulus_bounds_GPa": [38.7, 43.0], "universal_anisotropy_index": 0.55, "bulk_over_shear_modulus": 1.68, "young_moduli_along_x_y_z_GPa": [70.0, 70.0, 80.6], "linear_compressibilities_along_x_y_z_per_TPa": [4.82, 4.82, 4.89], "longitudinal_sound_speed_km_per_s": 5.66, "transverse_sound_speed_km_per_s": 3.26, "mean_sound_speed_km_per_s": 3.62, "debye_temperature_K": 387, "minimum_lattice_thermal_conductivity_W_per_m_K": 0.88}, "ground_state": {"method": "r²SCAN", "program": "dft", "energy_above_hull_meV_per_atom": 51, "magnetic_order": "none"}, "run_times": {"this_property": ["r²SCAN relaxation in a fixed cell for the elastic constants, 2 runs (8 atoms, 147 k-points, 4 steps): 9 s each on 16 vCPUs (AMD EPYC).", "r²SCAN relaxation in a fixed cell for the elastic constants, 2 runs (8 atoms, 147 k-points): 34 s (4 steps) and 40 s (5 steps) on 4 vCPUs (AMD EPYC).", "Together these used 9.7 vCPU-minutes."]}}